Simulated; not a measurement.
{"property": "capture of carriers at a defect's level", "host": "wurtzite AlN", "formula": "AlN", "space_group": "P6_3mc", "defect": "Ca on a site of Al next to a vacancy of N", "symbol": "Ca_Al–v_N", "level": "(0/-1)", "series": ["Capture at the levels of Ca_Al–v_N in wurtzite AlN", "Capture at the (0/-1) level of Ca_Al in wurtzite AlN, alone and with a neighbouring defect", "Capture at the (0/-1) level of v_N in wurtzite AlN, alone and with a neighbouring defect"], "method": "Every value is calculated by DFT, and not measured, in our plane-wave PAW DFT code. Each is under its method's name: the screened hybrid HSE06; DD-r²SCAN, which is r²SCAN with a share of 1/ε∞ = 0.236 of unscreened exact exchange; the middle-range hybrid HISS; or plain r²SCAN, whose gap is too narrow. The cell has 160 sites, on r²SCAN's lattice, with one mean-value k-point and smooth cutoffs centred on 480 eV (HSE06 and HISS) and 510 eV (DD-r²SCAN and r²SCAN). Each charge's start came from a search of many sites, shapes and spins in r²SCAN and HSE06, on an earlier build. HSE06 relaxed those starts. To find two states that a downhill path joins, one charge's structure is then given the other charge and relaxed. Each method relaxed both states at those spins, and followed each along the line through the minima, with closed shells kept unpolarised. Lower electronic states were searched for at both minima's structures, and not at the other points. The points take a looser SCF tolerance than the default, which moved a test's energy by under 0.2 meV. Where the carrier leaves its orbital on the defect, the difference of the two curves is extended as a straight line. Levels have Kumagai and Oba's correction (Phys. Rev. B 89, 195205), and count from that method's own band edges. The ions beyond the cell are added, as a second vibration that a point charge displaces, to the relaxation energies, Huang–Rhys factors, light, barriers and cross-sections. Cross-sections follow Alkauskas, Yan and Van de Walle (Phys. Rev. B 90, 075202), on each method's anharmonic curves. All take HSE06's electron–phonon coupling with the bands within 26 meV of the edge, uncorrected for the cell's charge, and a point charge's Sommerfeld factor at HSE06's harmonic mean mass. That analysis is by our own code. There is no spin–orbit coupling, dispersion term, vibrational entropy or narrowing of the gap by vibrations.", "lab_check": {"result": "This kind missed most of the marks that were set before it was compared with measurements. Only its levels passed. The figures are HSE06's, mostly for Si, Ge and GaN, and no gate oxide or silicon nitride was checked.", "levels": "Passed in HSE06 and DD-r²SCAN, and missed in the other two. 55 of 57 were found, and missed by 0.13 eV on average (10% of the gap), and by up to 0.67. DD-r²SCAN's missed by 0.13, HISS's by 0.18 and r²SCAN's by 0.28. Differences within a host missed by 0.14 eV, which is 90% of their mean size, though those over 0.2 eV had the right sign in 93% of pairs. The only three in oxides (Ga₂O₃ and ZnO) were all about 0.4 eV too shallow (34 to 71% of their depth). HSE06's gaps of GaN and AlN are 8% too narrow, and the other hybrids' 5 to 16% too wide. Oxides' gaps may be further off.", "relaxation_energies": "Missed. 20 were too large by 0.17 eV on average (53% of the measured mean), as an offset and not a factor, and the other hybrids' were larger still. In GaN about 0.07 eV of that comes from how the measured ones are defined. Changes within a host were good to 28%, and those over 0.1 eV had the right sign in 96% of pairs. Ten phonon energies were 37% too low, largely as they leave out the ions beyond the cell.", "light": "Missed. All 16 energies were too low, by 0.45 eV on average (17%; DD-r²SCAN's missed by 12% and HISS's by 11%) and by up to 1.3 in ZnO, though changes over 0.2 eV within a host all had the right sign. Ten widths in GaN were within 11% on average, but their order was unreliable.", "cross_sections": "Missed badly. 30 of 44 got a value. The 16 that release under three times their relaxation energy were off by a median factor of 10, and by up to 10⁵. The other 14 were off by a median factor of about 6,000, and by up to 10¹⁰ or more, nearly all too low, as were all 7 at attractive centres.", "barriers": "Missed. The cross-sections' own had a value for only 11, which missed by 0.02 eV on average, or as much as their size. Of the 16 classical barriers on the curves, 8 were under 0.1 eV, and the rest were 0.12 to 2.3 eV. So a high barrier or a small cross-section here doesn't show that the real capture is slow."}, "known_error": "A random sample, of 69 levels of 25 defects, was repeated in HSE06 in a cell about twice as large, at one k-point. In gaps over 2 eV the levels moved by 0.3% of the gap on average, the relaxation energies by 1.5% of their mean and the barriers by 5% of theirs. In narrower gaps those were 1.3%, 7% and 27%, the last mostly in a few cases. Cross-sections typically moved under twofold, but at worst by over 10⁵ (in Ge). By the later, fuller set of those repeats, about one in nine distances between the minima, and one in seven Huang–Rhys factors, moved by 10% or more. Searching 26 crossings in all coordinates changed their barriers by about 20% of their mean, and lowered 5 by over 0.1 eV. In a small cell, VASP's HSE06 repeated 172 sums of the two relaxation energies to 0.3% of their mean in the wider gaps, and to 0.5% in the narrower. In one more it ended in another electronic state, and was 55% higher. A barrier that rests on an extended curve is rough. Searching 61 defects again, with three times the random moves, found a lower state at 7 of their 183 stable charges (4%).", "definitions": "Q is the mass-weighted distance along the straight line from the higher charge's minimum (x = 0) to the lower's (x = 1). A charge's relaxation energy is its energy at the other's structure above its own minimum. Its phonon energy is from the cell's curvature along Q about that minimum, and its Huang–Rhys factor counts the phonons in its relaxation. A barrier on the curves is the least classical energy at which the two states meet, with the carrier at its band's edge. Tunnelling or a crossing off the line can make a real activation energy far lower, and a repulsive centre's field adds to it. Marcus's is (released − λ)²/4λ, for the mean relaxation energy λ, where the two are within twofold. A capture is inverted if it releases more than the final charge's relaxation energy. Light's energies are vertical ones, between the level and that band's edge. They're given where they lie in the gap and both charges keep the carrier on the defect, and don't show that it glows. A width is at half height, for a Gaussian. It takes one vibration along the line for all those in the cell, and so is narrower than they would give wherever soft and stiff ones both take part. A cross-section is for direct capture by many phonons alone, into one final structure, and is the coefficient over √(3kT/m), with the density-of-states mass. It leaves out capture through excited or hydrogen-like states, other vibrations, Auger capture and light, so a real one can be far larger. The carrier is taken to be in its band, though many oxides trap holes by themselves. A host's atom between the sites, with an empty site beside it, has sometimes just swung aside by about 1 Å, with its bonds whole. A small v is a vacancy.", "notes_with_values_in_HSE06_unless_they_name_another_method": ["Some of these results are doubtful; see the notes after them."], "band_gap_eV": {"HSE06": 5.59, "DD-r²SCAN": 6.65, "HISS": 6.62, "r²SCAN": 4.91}, "level_above_valence_band_eV": {"HSE06": 4.6, "DD-r²SCAN": 5.11, "HISS": 5.18, "r²SCAN": 3.99}, "distance_between_the_minima_u½Å": {"HSE06": 1.55, "DD-r²SCAN": 1.56, "HISS": 1.57, "r²SCAN": 1.53}, "longest_move_of_an_atom_Å": {"HSE06": 0.14, "DD-r²SCAN": 0.14, "HISS": 0.14, "r²SCAN": 0.13}, "part_of_each_relaxation_energy_from_ions_beyond_the_cell_eV": 0.2, "states": [{"charge": 0, "net_spin_μB": 0, "structure_in_HSE06": "One Ca lies on a 4-fold site of Al, with 4 N at 2.19 to 2.89 Å. A 4-fold site of N is empty, 1.73 Å from the Ca.", "relaxation_energy_eV": {"HSE06": 0.81, "DD-r²SCAN": 0.85, "HISS": 0.87, "r²SCAN": 0.8}, "phonon_energy_meV": {"HSE06": 46, "DD-r²SCAN": 47, "HISS": 47, "r²SCAN": 46}, "Huang_Rhys_factor": {"HSE06": 15.0, "DD-r²SCAN": 16.0, "HISS": 16.0, "r²SCAN": 15.0}}, {"charge": -1, "net_spin_μB": 1, "structure_in_HSE06": "One Ca lies on a 4-fold site of Al, with 4 N at 2.20 to 2.94 Å. A 4-fold site of N is empty, 1.68 Å from the Ca.", "relaxation_energy_eV": {"HSE06": 0.8, "DD-r²SCAN": 0.85, "HISS": 0.87, "r²SCAN": 0.78}, "phonon_energy_meV": {"HSE06": 47, "DD-r²SCAN": 48, "HISS": 49, "r²SCAN": 47}, "Huang_Rhys_factor": {"HSE06": 14.0, "DD-r²SCAN": 15.0, "HISS": 15.0, "r²SCAN": 14.0}}], "electron_capture": {"reaction": "Ca_Al–v_N(0) + e⁻ → Ca_Al–v_N(-1)", "centre": "neutral", "energy_released_eV": {"HSE06": 0.99, "DD-r²SCAN": 1.53, "HISS": 1.44, "r²SCAN": 0.91}, "barrier_rests_on_an_extended_curve_in": "HSE06, DD-r²SCAN, HISS and r²SCAN", "barrier_on_the_curves_eV": {"HSE06": 0.01, "r²SCAN": 0.0}, "Marcus's_barrier_eV": {"HSE06": 0.01, "DD-r²SCAN": 0.14, "HISS": 0.09, "r²SCAN": 0.0}, "emitted_light_eV": {"HSE06": 0.19, "DD-r²SCAN": 0.69, "HISS": 0.57, "r²SCAN": 0.13}, "its_width_at_0_K_eV": {"DD-r²SCAN": 0.53}, "absorbed_light_that_frees_the_carrier_eV": {"HSE06": 1.8, "DD-r²SCAN": 2.38, "HISS": 2.31, "r²SCAN": 1.71}, "direct_multiphonon_cross_section_at_300_K_cm²": {"HSE06": 4.3e-16, "DD-r²SCAN": 3.1e-17, "HISS": 7.4e-17, "r²SCAN": 4.7e-16}, "its_range_among_the_hybrids_in_decades": 1.1, "in_HSE06": {"coupling_eV_per_u½Å": 0.013, "coupling_taken_at": "Ca_Al–v_N(-1)", "Sommerfeld_factor_at_300_K": 1.0, "coefficient_at_300_K_cm³_per_s": 9.1e-09, "cross_section_cm²": {"150 K": 5.9e-16, "450 K": 3.5e-16}, "its_activation_energy_near_300_K_eV": -0.01}}, "hole_capture": {"reaction": "Ca_Al–v_N(-1) + h⁺ → Ca_Al–v_N(0)", "centre": "attractive", "energy_released_eV": {"HSE06": 4.6, "DD-r²SCAN": 5.11, "HISS": 5.18, "r²SCAN": 3.99}, "barrier_on_the_curves_eV": {"HSE06": "over 2.5", "DD-r²SCAN": "over 2.5", "HISS": "over 2.5", "r²SCAN": "over 2.5"}, "Marcus's_barrier_eV": {"HSE06": "over 2.5", "DD-r²SCAN": "over 2.5", "HISS": "over 2.5", "r²SCAN": "over 2.5"}, "emitted_light_eV": {"HSE06": 3.79, "DD-r²SCAN": 4.26, "HISS": 4.31, "r²SCAN": 3.19}, "its_width_at_0_K_eV": {"HSE06": 0.53, "DD-r²SCAN": 0.54, "HISS": 0.55, "r²SCAN": 0.53}, "absorbed_light_that_frees_the_carrier_eV": {"HSE06": 5.4, "DD-r²SCAN": 5.96, "HISS": 6.05, "r²SCAN": 4.78}, "doubts_on_the_cross_section": "In HSE06 the capture releases over three times its relaxation energy, where one vibration gives far too little, and other routes usually take over. An attractive centre often captures much faster through its hydrogen-like states.", "direct_multiphonon_cross_section_at_300_K_cm²": {"HSE06": "under 1e-24", "DD-r²SCAN": "under 1e-24", "HISS": "under 1e-24", "r²SCAN": "under 1e-24"}, "in_HSE06": {"coupling_eV_per_u½Å": 0.012, "coupling_taken_at": "Ca_Al–v_N(0)", "Sommerfeld_factor_at_300_K": 16.0}}, "agreement_between_methods": {"the_level_lies": {"in the gap's upper half": "HSE06, DD-r²SCAN, HISS and r²SCAN"}, "the_lower_barrier_on_the_curves_is": {"the electron's": "HSE06, DD-r²SCAN, HISS and r²SCAN"}, "the_electron's_capture_is": {"inverted": "HSE06, DD-r²SCAN, HISS and r²SCAN"}, "the_hole's_capture_is": {"inverted": "HSE06, DD-r²SCAN, HISS and r²SCAN"}, "range_of_λ_among_the_hybrids_as_percent_of_its_mean": 8}, "atoms_in_HSE06": {"orbital_that_takes_the_carrier": "By Löwdin's projections at x = 0.5 and one k-point, which can make like atoms differ, it has 29% on Al3 (mostly p), 14% on Al2 (mostly p), 9% on Al1 (mostly p), 8% on Ca1 (mostly d) and 5% on N5 (mostly p), and 4% on the half of the atoms that is furthest from the defect.", "bonds_and_near_distances_that_change_most_Å_from_0_to_-1": ["Al1–Al2 3.123 → 2.890", "Al1–Ca1 3.058 → 2.932", "Al2–Ca1 3.071 → 2.970", "N6–Al1 1.889 → 1.949", "N7–Al2 1.888 → 1.943", "N4–Ca1 2.893 → 2.944", "Al5–N4 1.956 → 1.906", "Al4–N5 1.905 → 1.865", "N8–Al3 1.855 → 1.894"], "shortest_distances_between_a_vacancy's_neighbours_Å": ["Al–Ca 3.04 → 2.94 (3.07 in the perfect crystal)", "Al–Ca 3.06 → 2.93 (3.11 in the perfect crystal)", "Al–Al 3.12 → 2.89 (3.11 in the perfect crystal)", "Al–Ca 3.07 → 2.97 (3.11 in the perfect crystal)", "Al–Al 3.14 → 3.07 (3.07 in the perfect crystal)", "Al–Al 3.14 → 3.17 (3.07 in the perfect crystal)"], "columns": "atom | place at x = 0, in Å from the defect's middle | move to x = 1, in Å | moments at x = 0 and 1, in μB | Bader charges likewise", "nearest_atoms": ["Ca1 | -0.72 0.42 0.25 | 0.04 -0.03 -0.03 | 0.00 0.15 | 1.39 1.34", "Al1 | 2.34 0.45 0.33 | -0.09 -0.10 0.03 | 0.00 0.10 | 1.86 1.85", "Al2 | 0.78 -2.26 0.32 | 0.04 0.10 0.09 | 0.00 0.12 | 1.87 1.72", "Al3 | 0.78 -0.46 -2.24 | -0.02 0.06 0.02 | 0.00 0.20 | 2.10 1.72", "N1 | -2.60 -0.54 -0.32 | 0.00 0.00 -0.01 | 0.00 0.00 | -2.39 -2.40", "N2 | -0.84 2.53 -0.32 | 0.00 -0.01 0.00 | 0.00 0.00 | -2.39 -2.40", "N3 | -0.83 0.48 2.48 | 0.00 -0.01 0.00 | 0.00 0.01 | -2.40 -2.42", "N4 | -0.81 0.47 -2.64 | -0.04 0.02 -0.08 | 0.00 0.05 | -2.48 -2.50", "N5 | 0.72 -2.19 2.22 | 0.00 -0.07 0.10 | 0.00 0.05 | -2.48 -2.52", "N6 | 2.24 2.24 -0.25 | -0.01 -0.04 0.02 | 0.00 0.01 | -2.48 -2.48", "N7 | -0.82 -3.07 -0.25 | 0.03 0.04 0.02 | 0.00 0.00 | -2.48 -2.48", "N8 | 0.73 -2.24 -2.75 | 0.00 0.03 -0.02 | 0.00 0.02 | -2.49 -2.50", "Al4 | -0.84 -3.10 2.83 | 0.00 -0.02 0.03 | 0.00 0.01 | 2.48 2.48", "Al5 | -0.83 0.48 -4.60 | -0.01 0.00 -0.03 | 0.00 0.01 | 2.48 2.48"]}, "curves_in_HSE06": {"columns": "x | Q in u½Å | the cell's energy in eV above its own minimum, of Ca_Al–v_N(0) | of Ca_Al–v_N(-1). Brackets mark a point that the curve leaves out, as one charge's electrons are changing their state there or before it, and a dash one that wasn't obtained.", "points": ["-2.12 | -3.29 | 2.594 | –", "-1.54 | -2.40 | 1.396 | –", "-1.00 | -1.56 | 0.597 | –", "-0.48 | -0.75 | 0.138 | (0.979)", "0.00 | 0.00 | 0.000 | 0.596", "0.25 | 0.39 | 0.038 | 0.341", "0.50 | 0.78 | 0.151 | 0.154", "0.75 | 1.17 | 0.342 | 0.039", "1.00 | 1.55 | 0.610 | 0.000", "1.47 | 2.29 | 1.336 | 0.146", "1.96 | 3.04 | 2.374 | 0.609", "2.44 | 3.79 | 3.723 | 1.409", "2.94 | 4.57 | 5.449 | 2.611"]}, "host_crystal": {"primitive_cell_Å": ["3.1071 0.0000 0.0000", "-1.5536 2.6908 0.0000", "0.0000 0.0000 4.9789"], "supercell_matrix": [[-4, 0, 0], [1, -2, 2], [2, 5, 0]], "nearest_image_Å": 12.4, "means_over_directions_in_r²SCAN": {"optical_permittivity": 4.24, "static_permittivity": 8.23, "mean_longitudinal_optical_phonon_meV": 113}, "masses_of_one_band_and_valley_in_HSE06": {"electron": {"density_of_states": 0.3, "harmonic_mean": 0.3}, "hole": {"density_of_states": 1.6, "harmonic_mean": 0.64}}}, "notes_on_the_results": {"notes_with_values_in_HSE06_unless_they_name_another_method": ["In r²SCAN the carrier changes its orbital on the defect between the minima. The curves keep to one orbital, so barriers beyond that change are less sure."]}, "run_times": ["HSE06 relaxation and search for lower electronic states in our DFT code, 3 runs (159 atoms): 15 to 18 s each on one H100.", "HSE06 in our DFT code: both charges' relaxations, the points of both curves, and the searches for lower electronic states (159 atoms): 115 s on one H100.", "HSE06 relaxation of the perfect supercell, and band edges in the primitive cell, in our DFT code (160 atoms): 16 s on one H200.", "HSE06 electron–phonon couplings with the band edges in our DFT code (159 atoms): 79 s on one H100.", "DD-r²SCAN in our DFT code: both charges' relaxations, the points of both curves, and the searches for lower electronic states (159 atoms): 168 s on one H100.", "DD-r²SCAN relaxation of the perfect supercell, and band edges in the primitive cell, in our DFT code (160 atoms): 17 s on one H200.", "HISS in our DFT code: both charges' relaxations, the points of both curves, and the searches for lower electronic states (159 atoms): 250 s on one H100.", "HISS relaxation of the perfect supercell, and band edges in the primitive cell, in our DFT code (160 atoms): 34 s on one H200.", "r²SCAN in our DFT code: both charges' relaxations, the points of both curves, and the searches for lower electronic states (159 atoms): 670 s on 32 vCPUs (AMD EPYC 9755).", "r²SCAN relaxation of the perfect supercell, and band edges in the primitive cell, in our DFT code (160 atoms): 12 s on one H200."]}